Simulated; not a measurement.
{"series": "Loss of an alkene from OiPr in MO(OiPr)3, in the gas", "what_changes": "the central atom, M", "about": "These values are gathered from the members' own records, and the series may have further members that aren't given here. A pair of members is compared in the methods that have both. The methods disagree on it if two put it in opposite orders, each by more than any stated margin, and it's otherwise too close to tell if one is within that margin. Signs are counted likewise. A percentage is null where the mean size is within the margin. Agreement between methods doesn't show that they're right.", "quantities": [{"quantity": "the reaction's enthalpy at 298 K, in kJ/mol", "methods_and_checks": ["Single points, in Gaussian bases, on PBE0-D3(BJ) structures, with shared vibrational and spin–orbit terms. CCSD(T) is in a triple-zeta basis, with MP2's correction to quadruple zeta. A member may never have been made. The check that follows covers only the members that are marked as within it. On 16 measured enthalpies of reductive elimination (of H2, CH4, SiH4 or a halogen, mostly from groups 13 and 14), ωB97M-V is off by a mean of 11 kJ/mol (3.7%), and passes the marks that were set beforehand."], "members": [{"member": "VO(OiPr)3", "ωB97M-V": 74.1, "PBE0-D3(BJ)": 84.0, "r²SCAN-D4": 79.9, "ωB97M(2)": 80.3, "CCSD(T)": 77.4}, {"member": "TaO(OiPr)3", "ωB97M-V": 71.8, "PBE0-D3(BJ)": 80.4, "r²SCAN-D4": 75.7, "ωB97M(2)": 76.4, "CCSD(T)": 71.7}], "agreement": {"margin": 4.0, "all methods": {"on_each_member's_sign": {"agree": 2, "disagree": 0}, "on_each_pair's_order": {"agree": 0, "disagree": 0, "too_close_to_tell": 1}}, "PBE0-D3(BJ) against ωB97M-V": {"on_each_member's_sign": {"agree": 2, "disagree": 0}, "on_each_pair's_order": {"agree": 0, "disagree": 0, "too_close_to_tell": 1}, "mean_difference": 9.25, "mean_absolute_difference_as_percent_of_the_mean_size": 12.7, "mean_absolute_difference_in_changes_between_members_as_percent_of_their_mean_size": null}, "r²SCAN-D4 against ωB97M-V": {"on_each_member's_sign": {"agree": 2, "disagree": 0}, "on_each_pair's_order": {"agree": 0, "disagree": 0, "too_close_to_tell": 1}, "mean_difference": 4.85, "mean_absolute_difference_as_percent_of_the_mean_size": 6.6, "mean_absolute_difference_in_changes_between_members_as_percent_of_their_mean_size": null}, "ωB97M(2) against ωB97M-V": {"on_each_member's_sign": {"agree": 2, "disagree": 0}, "on_each_pair's_order": {"agree": 0, "disagree": 0, "too_close_to_tell": 1}, "mean_difference": 5.4, "mean_absolute_difference_as_percent_of_the_mean_size": 7.4, "mean_absolute_difference_in_changes_between_members_as_percent_of_their_mean_size": null}, "CCSD(T) against ωB97M-V": {"on_each_member's_sign": {"agree": 2, "disagree": 0}, "on_each_pair's_order": {"agree": 0, "disagree": 0, "too_close_to_tell": 1}, "mean_difference": 1.6, "mean_absolute_difference_as_percent_of_the_mean_size": 2.3, "mean_absolute_difference_in_changes_between_members_as_percent_of_their_mean_size": null}}}, {"quantity": "the saddle point's enthalpy over the separate reactants at 298 K, in kJ/mol", "methods_and_checks": ["Single points, in Gaussian bases, on PBE0-D3(BJ) structures, with shared vibrational and spin–orbit terms. CCSD(T) is in a triple-zeta basis, with MP2's correction to quadruple zeta. A member may never have been made. The check that follows covers only the members that are marked as within it. A check on 9 measured activation energies (of β-hydride elimination from alkyls of B, Al and Ga, and of the decay of SiH4, Si2H6 and GeH4) missed its marks, as only 5 gave a saddle in PBE0. With ωB97M-V added for such saddles, 9 of the same cases give one, and ωB97M-V is off by a mean of 10 kJ/mol (6.3%), and most on Si2H6, whose saddle lies under its products. Its changes between like molecules are 83% off, and too few are clear for a verdict."], "members": [{"member": "VO(OiPr)3", "ωB97M-V": 239.4, "PBE0-D3(BJ)": 233.5, "r²SCAN-D4": 217.3, "ωB97M(2)": 242.0, "CCSD(T)": 244.0}, {"member": "TaO(OiPr)3", "ωB97M-V": 240.9, "PBE0-D3(BJ)": 234.2, "r²SCAN-D4": 217.1, "ωB97M(2)": 241.7, "CCSD(T)": 247.3}], "agreement": {"margin": 4.0, "all methods": {"on_each_member's_sign": {"agree": 2, "disagree": 0}, "on_each_pair's_order": {"agree": 0, "disagree": 0, "too_close_to_tell": 1}}, "PBE0-D3(BJ) against ωB97M-V": {"on_each_member's_sign": {"agree": 2, "disagree": 0}, "on_each_pair's_order": {"agree": 0, "disagree": 0, "too_close_to_tell": 1}, "mean_difference": -6.3, "mean_absolute_difference_as_percent_of_the_mean_size": 2.6, "mean_absolute_difference_in_changes_between_members_as_percent_of_their_mean_size": null}, "r²SCAN-D4 against ωB97M-V": {"on_each_member's_sign": {"agree": 2, "disagree": 0}, "on_each_pair's_order": {"agree": 0, "disagree": 0, "too_close_to_tell": 1}, "mean_difference": -23.0, "mean_absolute_difference_as_percent_of_the_mean_size": 9.6, "mean_absolute_difference_in_changes_between_members_as_percent_of_their_mean_size": null}, "ωB97M(2) against ωB97M-V": {"on_each_member's_sign": {"agree": 2, "disagree": 0}, "on_each_pair's_order": {"agree": 0, "disagree": 0, "too_close_to_tell": 1}, "mean_difference": 1.7, "mean_absolute_difference_as_percent_of_the_mean_size": 0.7, "mean_absolute_difference_in_changes_between_members_as_percent_of_their_mean_size": null}, "CCSD(T) against ωB97M-V": {"on_each_member's_sign": {"agree": 2, "disagree": 0}, "on_each_pair's_order": {"agree": 0, "disagree": 0, "too_close_to_tell": 1}, "mean_difference": 5.5, "mean_absolute_difference_as_percent_of_the_mean_size": 2.3, "mean_absolute_difference_in_changes_between_members_as_percent_of_their_mean_size": null}}}]}